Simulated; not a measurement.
{"formula": "ScMg2Pt", "space_group": "Cmcm", "property": "relaxed structure and formation energy", "method": {"name": "r²SCAN", "program": "our DFT code", "known_error": "On alloys and other crystals with few anions or none in our tests, it missed measured formation enthalpies by 0.05 eV per atom and volumes by 1.5% on average. Its competing phases and elements may have used any of our builds. Put on one zero, their energies agreed within 0.13 meV per atom in nine of ten, but about one magnetic run in fifty ended in another state."}, "notes": ["A learned potential took the relaxation's first steps, and DFT finished it. No distortion of lower symmetry was looked for, except any that an order of spins or orbitals brings, so the crystal may be unstable against one.", "The values with spin–orbit coupling rest on a further run, with no atom moved. All the others leave it out. In our tests on six compounds, our DFT code and VASP differed by 0.01 eV per atom on average in the coupling's effect on the formation energy.", "The hull is built from a list of measured and predicted phases of these elements, in the same method. Most of those were relaxed by a learned potential and then loosely by DFT, which in a few left the potential's cell as it was.", "In our tests the cohesive energies of 22 transition metals missed by 0.4 eV per atom on average, and a compound carries its elements' errors in proportion.", "The states at the Fermi level are averaged over about 0.1 eV.", "The formation energy is relative to hcp Sc (ferromagnetic in r²SCAN, unlike the real metal; the moments lower that metal by about 40 meV per Sc atom), hcp Mg and fcc Pt.", "Our list of phases has no other structure of this formula, so none was compared."], "structure": {"cell": {"a": 4.077, "b": 9.488, "c": 8.261}, "sites": [["Sc", "4c", 0, 0.0569, 0.25], ["Mg", "8f", 0, 0.3508, 0.0585], ["Pt", "4c", 0, 0.7519, 0.25]], "relaxed_in": "r²SCAN", "before_relaxation": {"source": "a calculated one from the Alexandria database", "space_group": "Cmcm", "cell": {"a": 4.032, "b": 9.612, "c": 8.356}, "sites": [["Sc", "4c", 0, 0.058, 0.25], ["Mg", "8f", 0, 0.3528, 0.0563], ["Pt", "4c", 0, 0.7539, 0.25]]}}, "values": {"formation_energy_eV_per_atom": -0.695, "energy_above_hull_meV_per_atom": 19, "cohesive_energy_eV_per_atom": 3.98, "band_gap_eV": 0.0, "states_at_fermi_level_per_eV_per_atom": 0.5, "unenhanced_sommerfeld_coefficient_mJ_per_K2_per_mol_of_atoms": 1.18, "density_g_per_cm3": 6.0, "volume_Å3_per_atom": 19.97, "magnetic_order": "none", "formation_energy_with_spin_orbit_eV_per_atom": -0.685, "band_gap_with_spin_orbit_eV": 0.0, "states_at_fermi_level_with_spin_orbit_per_eV_per_atom": 0.49, "dimensions_of_bonding": 3, "is_polar": false, "nearest_neighbours_Å": {"Mg–Pt": 2.73, "Sc–Pt": 2.75}, "neighbours": {"Sc": "3 Pt (2 at 2.75 and 1 at 2.89 Å) and 10 Mg (2 at 3.21, 4 at 3.24 and 4 at 3.38 Å)", "Mg": "3 Pt (1 at 2.73 and 2 at 2.75 Å), 4 Mg (2 at 2.96, 1 at 2.99 and 1 at 3.16 Å) and 5 Sc (1 at 3.21, 2 at 3.24 and 2 at 3.38 Å) [distorted cuboctahedron]", "Pt": "6 Mg (2 at 2.73 and 4 at 2.75 Å) and 3 Sc (2 at 2.75 and 1 at 2.89 Å)"}, "lowest_mixture_of_other_formulas": [{"formula": "ScMgPt", "space_group": "Pnma", "share_of_atoms": 0.75, "formation_energy_eV_per_atom": -0.952, "structure_is_from": "our own calculations"}, {"formula": "Mg", "share_of_atoms": 0.25}], "energy_above_that_mixture_meV_per_atom": 19}, "notes_on_the_results": {"notes": ["The relaxed crystal is itself among the listed phases, one from Alexandria.", "No lower state came from starting with parallel or opposed spins."]}, "run_times": {"relaxation_and_ground_state": ["The learned potential PET-MAD, first guess at the structure, which DFT may not use (8 atoms): 12 s on 4 vCPUs (AMD EPYC).", "Our DFT code, r²SCAN single point, 7 runs (8 atoms): from 7 s (240 k-points, light settings) to 32 s (240 k-points, spin-polarised, light settings) on 4 vCPUs, summing to 2.0 min.", "Our DFT code, r²SCAN single point, 5 runs (spin-polarised, light settings): from 7 s (16 atoms, 120 k-points) to 20 s (16 atoms, 150 k-points) on 16 vCPUs (AMD EPYC), summing to 69 s.", "Our DFT code, r²SCAN relaxation (8 atoms, 240 k-points, 6 steps): 15 s on 4 vCPUs (AMD EPYC 9R45).", "Our DFT code, r²SCAN single point with band energies (8 atoms, 320 k-points, bands at 238 k-points): 30 s on 4 vCPUs (Intel Xeon Platinum 8488C).", "Our DFT code, r²SCAN single point with density of states (8 atoms, 108 k-points, 864-point k-mesh for the density of states): 8 s on 4 vCPUs (Intel Xeon 6975P-C).", "Our DFT code, r²SCAN+SOC single point with density of states (8 atoms, 108 k-points, 864-point k-mesh for the density of states): 61 s on 4 vCPUs (Intel Xeon).", "Together these used 35 vCPU-minutes."]}}